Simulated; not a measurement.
{"series": "Ions by the loss of Cl from SnMeClₙ, in the gas", "what_changes": "the number of Cl ligands, n", "about": "These values are gathered from the members' own records, and the series may have further members that aren't given here. A pair of members is compared in the methods that have both. The methods disagree on it if two put it in opposite orders, each by more than any stated margin, and it's otherwise too close to tell if one is within that margin. Signs are counted likewise. A percentage is null where the mean size is within the margin. Agreement between methods doesn't show that they're right.", "quantities": [{"quantity": "the threshold at 0 K of dissociative attachment, with the electron on what is lost, in eV", "methods_and_checks": ["A threshold is the least energy that an electron has to bring for the parts at rest, with no barrier or resonance calculated, and a negative one means that the step gives out energy. Single points in PySCF, in a triple-zeta basis with diffuse functions (quadruple zeta for CCSD(T)), on ωB97X-D3(BJ) structures, with a shared spin–orbit shift and, unless the value is vertical, zero-point energy. A member may never have been made. Each ion has the lowest form that any start reached. Other isomers weren't searched for, and may lie lower. Thresholds of attachment aren't checked against measurements."], "members": [{"member": "e⁻ + SnMeCl → SnMe + Cl⁻", "ωB97M-V": 0.41, "PBE0-D3(BJ)": 0.46, "r²SCAN-D4": 0.45, "B2GP-PLYP-D3(BJ)": 0.46, "CCSD(T)": 0.44}, {"member": "e⁻ + SnMeCl2 → SnMeCl + Cl⁻", "ωB97M-V": -1.07, "PBE0-D3(BJ)": -0.93, "r²SCAN-D4": -0.86, "B2GP-PLYP-D3(BJ)": -1.07, "CCSD(T)": -1.08}, {"member": "e⁻ + SnMeCl3 → SnMeCl2 + Cl⁻", "ωB97M-V": 0.2, "PBE0-D3(BJ)": 0.2, "r²SCAN-D4": 0.13, "B2GP-PLYP-D3(BJ)": 0.22, "CCSD(T)": 0.29}], "agreement": {"margin": 0.05, "all methods": {"on_each_member's_sign": {"agree": 3, "disagree": 0}, "on_each_pair's_order": {"agree": 3, "disagree": 0}}, "PBE0-D3(BJ) against ωB97M-V": {"on_each_member's_sign": {"agree": 3, "disagree": 0}, "on_each_pair's_order": {"agree": 3, "disagree": 0}, "mean_difference": 0.0633, "mean_absolute_difference_as_percent_of_the_mean_size": 11.3, "mean_absolute_difference_in_changes_between_members_as_percent_of_their_mean_size": 9.5}, "r²SCAN-D4 against ωB97M-V": {"on_each_member's_sign": {"agree": 3, "disagree": 0}, "on_each_pair's_order": {"agree": 3, "disagree": 0}, "mean_difference": 0.06, "mean_absolute_difference_as_percent_of_the_mean_size": 19.0, "mean_absolute_difference_in_changes_between_members_as_percent_of_their_mean_size": 18.9}, "B2GP-PLYP-D3(BJ) against ωB97M-V": {"on_each_member's_sign": {"agree": 3, "disagree": 0}, "on_each_pair's_order": {"agree": 3, "disagree": 0}, "mean_difference": 0.0233, "mean_absolute_difference_as_percent_of_the_mean_size": 4.2, "mean_absolute_difference_in_changes_between_members_as_percent_of_their_mean_size": 3.4}, "CCSD(T) against ωB97M-V": {"on_each_member's_sign": {"agree": 3, "disagree": 0}, "on_each_pair's_order": {"agree": 3, "disagree": 0}, "mean_difference": 0.0367, "mean_absolute_difference_as_percent_of_the_mean_size": 7.7, "mean_absolute_difference_in_changes_between_members_as_percent_of_their_mean_size": 6.8}}}, {"quantity": "the threshold at 0 K of dissociative ionisation, in eV", "methods_and_checks": ["A threshold is the least energy that an electron has to bring for the parts at rest, with no barrier or resonance calculated, and a negative one means that the step gives out energy. Single points in PySCF, in a triple-zeta basis with diffuse functions (quadruple zeta for CCSD(T)), on ωB97X-D3(BJ) structures, with a shared spin–orbit shift and, unless the value is vertical, zero-point energy. A member may never have been made. Each ion has the lowest form that any start reached. Other isomers weren't searched for, and may lie lower. The check that follows covers only the members that are marked as within it. On 16 measured thresholds of dissociative ionisation (of halomethanes, three hydrides and three carbonyls), ωB97M-V is off by a mean of 0.25 eV (2.1%), which passes the limit of 3% that was set beforehand, as do its trends."], "members": [{"member": "e⁻ + SnMeCl → SnMe⁺ + Cl + 2 e⁻", "ωB97M-V": 10.72, "PBE0-D3(BJ)": 10.76, "r²SCAN-D4": 10.9, "B2GP-PLYP-D3(BJ)": 10.7, "CCSD(T)": 10.74}, {"member": "e⁻ + SnMeCl2 → SnMeCl⁺ + Cl + 2 e⁻", "ωB97M-V": 11.06, "PBE0-D3(BJ)": 11.02, "r²SCAN-D4": 11.09, "B2GP-PLYP-D3(BJ)": 10.96, "CCSD(T)": 11.05}, {"member": "e⁻ + SnMeCl3 → SnMeCl2⁺ + Cl + 2 e⁻", "ωB97M-V": 11.57, "PBE0-D3(BJ)": 11.51, "r²SCAN-D4": 11.58, "B2GP-PLYP-D3(BJ)": 11.5, "CCSD(T)": 11.59}], "agreement": {"margin": 0.05, "all methods": {"on_each_member's_sign": {"agree": 3, "disagree": 0}, "on_each_pair's_order": {"agree": 3, "disagree": 0}}, "PBE0-D3(BJ) against ωB97M-V": {"on_each_member's_sign": {"agree": 3, "disagree": 0}, "on_each_pair's_order": {"agree": 3, "disagree": 0}, "mean_difference": -0.02, "mean_absolute_difference_as_percent_of_the_mean_size": 0.4, "mean_absolute_difference_in_changes_between_members_as_percent_of_their_mean_size": 11.8}, "r²SCAN-D4 against ωB97M-V": {"on_each_member's_sign": {"agree": 3, "disagree": 0}, "on_each_pair's_order": {"agree": 3, "disagree": 0}, "mean_difference": 0.0733, "mean_absolute_difference_as_percent_of_the_mean_size": 0.7, "mean_absolute_difference_in_changes_between_members_as_percent_of_their_mean_size": 20.0}, "B2GP-PLYP-D3(BJ) against ωB97M-V": {"on_each_member's_sign": {"agree": 3, "disagree": 0}, "on_each_pair's_order": {"agree": 3, "disagree": 0}, "mean_difference": -0.0633, "mean_absolute_difference_as_percent_of_the_mean_size": 0.6, "mean_absolute_difference_in_changes_between_members_as_percent_of_their_mean_size": 9.4}, "CCSD(T) against ωB97M-V": {"on_each_member's_sign": {"agree": 3, "disagree": 0}, "on_each_pair's_order": {"agree": 3, "disagree": 0}, "mean_difference": 0.01, "mean_absolute_difference_as_percent_of_the_mean_size": 0.1, "mean_absolute_difference_in_changes_between_members_as_percent_of_their_mean_size": 3.5}}}, {"quantity": "the threshold at 0 K of dissociative attachment, with the electron on what remains, in eV", "methods_and_checks": ["A threshold is the least energy that an electron has to bring for the parts at rest, with no barrier or resonance calculated, and a negative one means that the step gives out energy. Single points in PySCF, in a triple-zeta basis with diffuse functions (quadruple zeta for CCSD(T)), on ωB97X-D3(BJ) structures, with a shared spin–orbit shift and, unless the value is vertical, zero-point energy. A member may never have been made. Each ion has the lowest form that any start reached. Other isomers weren't searched for, and may lie lower. Thresholds of attachment aren't checked against measurements."], "members": [{"member": "e⁻ + SnMeCl → SnMe⁻ + Cl", "ωB97M-V": 3.17, "PBE0-D3(BJ)": 3.04, "r²SCAN-D4": 2.98, "B2GP-PLYP-D3(BJ)": 3.13, "CCSD(T)": 3.04}, {"member": "e⁻ + SnMeCl2 → SnMeCl⁻ + Cl", "ωB97M-V": 1.34, "PBE0-D3(BJ)": 1.38, "r²SCAN-D4": 1.43, "B2GP-PLYP-D3(BJ)": 1.29, "CCSD(T)": 1.25}, {"member": "e⁻ + SnMeCl3 → SnMeCl2⁻ + Cl", "ωB97M-V": 0.66, "PBE0-D3(BJ)": 0.71, "r²SCAN-D4": 0.7, "B2GP-PLYP-D3(BJ)": 0.59, "CCSD(T)": 0.64}], "agreement": {"margin": 0.05, "all methods": {"on_each_member's_sign": {"agree": 3, "disagree": 0}, "on_each_pair's_order": {"agree": 3, "disagree": 0}}, "PBE0-D3(BJ) against ωB97M-V": {"on_each_member's_sign": {"agree": 3, "disagree": 0}, "on_each_pair's_order": {"agree": 3, "disagree": 0}, "mean_difference": -0.0133, "mean_absolute_difference_as_percent_of_the_mean_size": 4.3, "mean_absolute_difference_in_changes_between_members_as_percent_of_their_mean_size": 7.2}, "r²SCAN-D4 against ωB97M-V": {"on_each_member's_sign": {"agree": 3, "disagree": 0}, "on_each_pair's_order": {"agree": 3, "disagree": 0}, "mean_difference": -0.02, "mean_absolute_difference_as_percent_of_the_mean_size": 6.2, "mean_absolute_difference_in_changes_between_members_as_percent_of_their_mean_size": 11.2}, "B2GP-PLYP-D3(BJ) against ωB97M-V": {"on_each_member's_sign": {"agree": 3, "disagree": 0}, "on_each_pair's_order": {"agree": 3, "disagree": 0}, "mean_difference": -0.0533, "mean_absolute_difference_as_percent_of_the_mean_size": 3.1, "mean_absolute_difference_in_changes_between_members_as_percent_of_their_mean_size": 1.2}, "CCSD(T) against ωB97M-V": {"on_each_member's_sign": {"agree": 3, "disagree": 0}, "on_each_pair's_order": {"agree": 3, "disagree": 0}, "mean_difference": -0.08, "mean_absolute_difference_as_percent_of_the_mean_size": 4.6, "mean_absolute_difference_in_changes_between_members_as_percent_of_their_mean_size": 4.4}}}]}